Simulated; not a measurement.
{"formula": "SrMn4Cm3O12", "space_group": "Pm", "property": "relaxed structure and formation energy", "method": {"name": "r²SCAN+U (U = 1.7 eV on Mn)", "program": "dft", "known_error": "On oxides and halides with a U in our tests, it missed measured formation enthalpies by 0.03 eV per atom and volumes by 1% on average."}, "notes": ["DFT took every step of the relaxation. No distortion of lower symmetry was looked for, except any that an order of spins or orbitals brings, so the crystal may be unstable against one.", "The values with spin–orbit coupling rest on a further run, with no atom moved and the spins started along c. All the others leave it out. With Pa to Cm we haven't tested the coupling's effect on the formation energy against measurement, and it can differ much between functionals and between programs.", "The hull is built from a list of measured and predicted phases of these elements, in the same method. Most of those were relaxed by a learned potential and then loosely by DFT, which in a few left the potential's cell as it was.", "The energies of the metals with a U, and of O₂, F₂ and Cl₂, each have a shift that is fitted to measured formation enthalpies.", "The density takes Cm's mass number as 247.", "The states at the Fermi level are averaged over about 0.1 eV.", "A label such as Mn1 counts that element's sites, in the structure's order.", "Our list of phases has no other structure of this formula, so none was compared.", "Nearly all the compounds of Cm from which the hull is built are copies of like elements' compounds, so a missing competing phase is likelier than usual.", "Curium has no stable isotope, so this crystal is radioactive.", "r²SCAN+U can choose the wrong magnetic order, or give one to a crystal that really has none."], "caution": "Some of these results are doubtful; see the notes after them.", "values": {"formation_energy_eV_per_atom": -2.806, "energy_above_hull_meV_per_atom": 3, "band_gap_eV": 0.0, "states_at_fermi_level_per_eV_per_atom": 0.1, "unenhanced_sommerfeld_coefficient_mJ_per_K2_per_mol_of_atoms": 0.23, "density_g_per_cm3": 8.89, "volume_Å3_per_atom": 11.58, "magnetic_order": "ferrimagnetic", "kind_of_order_is_decided_in_this_method": false, "net_moment_μB_per_formula_unit": 6.0, "formation_energy_with_spin_orbit_eV_per_atom": -2.794, "band_gap_with_spin_orbit_eV": 0.0, "states_at_fermi_level_with_spin_orbit_per_eV_per_atom": 0.1, "dimensions_of_bonding": 3, "is_polar": true, "nearest_neighbours_Å": {"Mn–O": 1.96, "Cm–O": 2.36, "Sr–O": 2.46}, "neighbours": {"Sr": "10 O at 2.46 to 3.02 Å [2 more O at 3.28 Å]", "Mn1 and Mn2": "6 O at 1.96 to 2.01 Å [MnO₆ octahedron, angles 86 to 95°]", "Cm1, Cm2 and Cm3": "8 O at 2.36 to 2.76 Å [2 more O at 3.11 to 3.18 Å]", "O1 and O2": "2 Mn at 1.96 to 1.98 Å (154 to 159° apart), 1 Cm at 2.36 to 2.40 Å and 2 Sr (1 at 2.46 to 2.59 and 1 at 3.01 to 3.02 Å)", "O3 and O4": "2 Mn at 1.97 to 1.98 Å (154 to 155° apart) and 2 Cm at 2.37 to 2.46 Å", "O5, O7 and O8": "2 Mn at 1.96 to 2.00 Å (154 to 161° apart), 2 Cm at 2.40 to 2.68 Å and 1 Sr at 2.49 to 2.78 Å", "O6": "2 Mn at 1.98 and 2.01 Å (155° apart) and 3 Cm (1 at 2.42, 1 at 2.52 and 1 at 2.76 Å)"}, "shortest_distances_of_other_pairs_Å": {"Mn–Cm": 3.16, "Sr–Mn": 3.21, "Sr–Cm": 3.75, "Cm–Cm": 3.79, "Mn–Mn": 3.85}, "lowest_mixture_of_other_formulas": [{"formula": "SrMn3Cm2O9", "space_group": "Pnma", "share_of_atoms": 0.75, "formation_energy_eV_per_atom": -2.782, "structure_is_by_analogy": true}, {"formula": "MnCmO3", "space_group": "Pnma", "share_of_atoms": 0.25, "formation_energy_eV_per_atom": -2.889, "structure_is_by_analogy": true}], "energy_above_that_mixture_meV_per_atom": 3}, "structure": {"cell": {"a": 5.436, "b": 7.706, "c": 5.531, "beta": 89.98}, "sites": [["Sr", "1a", 0.0011, 0, 0.008], ["Mn", "2c", 0.0066, 0.2496, 0.5431], ["Mn", "2c", 0.5095, 0.2499, 0.0398], ["Cm", "1a", 0.5202, 0, 0.4934], ["Cm", "1b", 0.0185, 0.5, 0.0901], ["Cm", "1b", 0.4999, 0.5, 0.5867], ["O", "1a", 0.0895, 0, 0.5472], ["O", "1a", 0.4502, 0, 0.0643], ["O", "1b", 0.5895, 0.5, 0.0185], ["O", "1b", 0.9309, 0.5, 0.5267], ["O", "2c", 0.2234, 0.2972, 0.8267], ["O", "2c", 0.2898, 0.2953, 0.3263], ["O", "2c", 0.7133, 0.2135, 0.7447], ["O", "2c", 0.7865, 0.2194, 0.2617]], "relaxed_in": "r²SCAN+U (U = 1.7 eV on Mn)", "before_relaxation": {"source": "a guess, made by putting other elements into another crystal's structure, with its cell estimated from like compounds, by learned potentials and a fit to DFT's volumes", "space_group": "Pm", "cell": {"a": 5.384, "b": 7.651, "c": 5.581, "beta": 90.28}, "sites": [["Sr", "1a", 0, 0, 0], ["Mn", "2c", 0.0053, 0.2495, 0.5431], ["Mn", "2c", 0.51, 0.2491, 0.0395], ["Cm", "1a", 0.5232, 0, 0.4845], ["Cm", "1b", 0.0221, 0.5, 0.0993], ["Cm", "1b", 0.4952, 0.5, 0.5945], ["O", "1a", 0.1013, 0, 0.5519], ["O", "1a", 0.4435, 0, 0.0708], ["O", "1b", 0.6018, 0.5, 0.0109], ["O", "1b", 0.918, 0.5, 0.5195], ["O", "2c", 0.2234, 0.304, 0.835], ["O", "2c", 0.2898, 0.3011, 0.3377], ["O", "2c", 0.7125, 0.2116, 0.7302], ["O", "2c", 0.7906, 0.2184, 0.2514]]}}, "notes_on_the_results": {"notes": ["Through its 10 O, Sr shares faces with 4 Mn and 1 Cm, edges with 4 Mn and 4 Cm, and corners with 4 Sr and 5 Cm. Through its 6 O, Mn1 shares faces with 1 Sr and 1 Cm, edges with 1 Sr and 4 Cm, and corners with 6 Mn (Mn–O–Mn 154 to 161°) and 1 Cm. Through its 6 O, Mn2 shares faces with 1 Sr and 2 Cm, edges with 1 Sr and 2 Cm, and corners with 6 Mn (Mn–O–Mn 154 to 161°) and 2 Cm. Through its 8 O, Cm1 shares faces with 1 Sr and 2 Mn, edges with 2 Sr, 4 Mn and 2 Cm, and corners with 1 Sr, 2 Mn and 4 Cm. Through its 8 O, Cm2 shares faces with 2 Mn, edges with 2 Sr, 4 Mn and 2 Cm, and corners with 2 Mn and 6 Cm. Through its 8 O, Cm3 shares faces with 2 Mn, edges with 4 Mn and 4 Cm, and corners with 4 Sr, 2 Mn and 2 Cm.", "The formation energy is relative to fcc Sr (ferromagnetic in r²SCAN, unlike the real metal; the moments lower that metal by about 8 meV per Sr atom), Mn's fitted energy, antiferromagnetic distorted double hcp Cm and O₂'s fitted energy.", "The relaxed crystal is itself among the listed phases, one built by analogy with a form of SrSm₃Mn₄O₁₂.", "The magnetic order is undecided, since the lowest states are too close to rank with confidence.", "Occupations of the d shells' natural orbitals, out of 1 for each spin, with U = 1.7 eV on Mn: Mn1, majority 1.00, 0.99 × 2, 0.71, 0.68 and minority 0.21, 0.20, 0.09, 0.08 × 2; Mn2, majority 1.00 × 2, 0.99, 0.73, 0.68 and minority 0.21, 0.20, 0.09, 0.08 × 2.", "The electrons with a U may settle in several states, and this is the lowest that a search found in this cell.", "The crystal comes out as a metal with its U, which suits insulators: a U favours moments, and an order of charges or orbitals that would open a gap can be missed."]}, "run_times": {"relaxation_and_ground_state": ["r²SCAN+U single point, 8 runs (20 atoms, spin-polarised): from 48 s (24 k-points, light settings) to 2.3 min (36 k-points) on 4 vCPUs (Intel Xeon), summing to 10 min.", "r²SCAN+U single point, 58 runs (spin-polarised): from 19 s (20 atoms, 108 k-points, light settings) to 3.8 min (20 atoms, 392 k-points) on 16 vCPUs, summing to 84 min.", "r²SCAN+U search for the lowest filling of the orbitals, 2 runs (20 atoms, 12 k-points, spin-polarised, light settings): 40 s to 6.1 min each on 4 vCPUs (Intel Xeon).", "r²SCAN+U relaxation, 8 runs (spin-polarised): from 4.9 min (20 atoms, 180 k-points, 9 steps) to 62 min (20 atoms, 180 k-points, 22 steps) on 16 vCPUs, summing to 2.8 h.", "r²SCAN+U single point with band energies, 2 runs (20 atoms, 392 k-points, spin-polarised): 5.1 min (bands at 21 k-points) and 7.4 min (bands at 260 k-points) on 16 vCPUs (Intel Xeon).", "r²SCAN+U single point with density of states (20 atoms, 90 k-points, 720-point k-mesh for the density of states, spin-polarised): 60 s on 16 vCPUs (AMD EPYC).", "r²SCAN+U+SOC single point with density of states (20 atoms, 90 k-points, 720-point k-mesh for the density of states): 9.4 min on 32 vCPUs (Intel Xeon).", "Together these used 77 vCPU-hours."]}}